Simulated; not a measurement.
{"formula": "C5H9N2O8Tb", "space_group": "C222_1", "property": "dielectric response", "method": {"name": "r²SCAN perturbation theory for the field, and r²SCAN+rVV10 finite displacements for the vibrations, at 0 K", "program": "our DFT code", "known_error": "In our tests against measurements, in r²SCAN, electronic permittivities of main-group and closed-shell compounds were typically 4% too high (65 crystals), and static ones under 20 were 4% off (85, mostly measured at room temperature); in oxides with 4f in the core, three electronic ones were within 7% and four static ones under 30 were 1 to 22% off, but no tested crystal was molecular or hydrogen-bonded."}, "notes": ["Harmonic stretches of bonds to H lie several per cent above the real ones.", "Any group that turns in the real crystal, and would add to the static permittivity, is held here in one orientation.", "The indices and the reflectance, at normal incidence, hold well below the gap and above the vibrations, and the polarisability is by Clausius and Mossotti's relation. A single permittivity is a mean over directions, and the single index and the reflectance follow from the mean electronic permittivity. The principal indices are listed lowest first, and the birefringence is their spread.", "Tensors have x along a and y in the plane of a and b, and a Born tensor is that of the atom at its site's listed position, with a row for each direction of the field. An element's sites are numbered in the structure's order.", "The listed frequencies are harmonic, at Γ and transverse, with each degenerate set given once. Stability away from Γ wasn't calculated.", "The static permittivity is for a cell that keeps its shape, so it leaves out any part from a piezoelectric strain.", "The remaining notes are on the crystal's structure and ground state.", "Tb is calculated as trivalent, with its 4f electrons held in the core, so their moment and levels are left out. Its PAW file is pslibrary's, regenerated with an added f projector that was set by agreement with VASP.", "Tb's filled 4f level can really lie above the anions' bands, and narrow the gap greatly.", "The gap in r²SCAN+rVV10 is usually too narrow, unless a real 4f level lies inside it."], "caution": "Some of these results are doubtful; see the notes after them.", "structure": {"cell": {"a": 6.628, "b": 18.475, "c": 8.387}, "sites": [["N", "8c", 0.1399, 0.0603, 0.3333], ["H", "4a", 0.2571, 0, 0], ["H", "4b", 0, 0.1521, 0.25], ["H", "4b", 0, 0.8137, 0.25], ["H", "8c", 0.1583, 0.0055, 0.3276], ["H", "8c", 0.1915, 0.2104, 0.0482], ["H", "8c", 0.2365, 0.091, 0.3996], ["Tb", "4b", 0, 0.3568, 0.25], ["C", "4a", 0.4237, 0, 0], ["C", "4b", 0, 0.0932, 0.25], ["C", "4b", 0, 0.8733, 0.25], ["C", "8c", 0.2282, 0.2567, 0.97], ["O", "8c", 0.0142, 0.4495, 0.0692], ["O", "8c", 0.1649, 0.095, 0.7742], ["O", "8c", 0.1751, 0.3185, 0.0158], ["O", "8c", 0.1796, 0.2557, 0.3423]], "relaxed_in": "r²SCAN+rVV10", "starting_structure": "a measured one from the Crystallography Open Database"}, "values": {"static_permittivity": 5.93, "electronic_permittivity": 2.48, "ionic_permittivity": 3.45, "refractive_index": 1.57, "principal_refractive_indices": [1.537, 1.574, 1.612], "birefringence": 0.075, "reflectance_below_the_gap": 0.05, "electronic_polarisability_Å3_per_formula_unit": 20.2, "static_permittivity_tensor": [[6.39, 0, 0], [0, 5.86, 0], [0, 0, 5.55]], "electronic_permittivity_tensor": [[2.48, 0, 0], [0, 2.6, 0], [0, 0, 2.36]], "born_charges_e": [{"site": "N", "mean": -0.96, "tensor": [[-1.12, 0.37, -0.48], [-0.03, -0.8, -0.08], [-0.5, 0.28, -0.97]]}, {"site": "H1", "mean": -0.03, "tensor": [[-0.28, 0, 0], [0, 0.06, 0.03], [0, 0.04, 0.14]]}, {"site": "H2", "mean": 0.23, "tensor": [[0.18, 0, 0.02], [0, 0.29, 0], [0.02, 0, 0.22]]}, {"site": "H3", "mean": -0.01, "tensor": [[0.08, 0, -0.01], [0, -0.25, 0], [-0.04, 0, 0.14]]}, {"site": "H4", "mean": 0.49, "tensor": [[0.33, -0.1, -0.06], [-0.05, 0.77, 0.11], [-0.06, -0.02, 0.36]]}, {"site": "H5", "mean": -0.03, "tensor": [[0.09, -0.06, 0.09], [-0.03, -0.18, 0.13], [0.07, 0.16, 0]]}, {"site": "H6", "mean": 0.54, "tensor": [[0.52, 0.19, 0.19], [0.14, 0.58, 0.18], [0.18, 0.22, 0.52]]}, {"site": "Tb", "mean": 4.25, "tensor": [[4.28, 0, -0.24], [0, 4.44, 0], [-0.13, 0, 4.03]]}, {"site": "C1", "mean": 1.78, "tensor": [[1.51, 0, 0], [0, 2.62, -1.44], [0, -1.56, 1.2]]}, {"site": "C2", "mean": 0.97, "tensor": [[1.44, 0, 0.93], [0, 0.47, 0], [1.04, 0, 1.01]]}, {"site": "C3", "mean": 1.56, "tensor": [[3.14, 0, -0.56], [0, 1.22, 0], [-0.29, 0, 0.32]]}, {"site": "C4", "mean": 1.6, "tensor": [[0.9, -0.54, -1.03], [-0.62, 2.0, 0.89], [-1.0, 0.84, 1.91]]}, {"site": "O1", "mean": -1.62, "tensor": [[-1.11, 0.2, -0.08], [0.68, -2.31, 1.11], [-0.4, 1.16, -1.44]]}, {"site": "O2", "mean": -1.47, "tensor": [[-2.57, 0.51, -0.32], [0.04, -1.17, -0.01], [-0.14, 0.09, -0.66]]}, {"site": "O3", "mean": -1.46, "tensor": [[-0.99, 0.53, 0.56], [0.39, -2.02, -0.47], [0.56, -0.85, -1.37]]}, {"site": "O4", "mean": -1.47, "tensor": [[-1.23, 0.32, -0.79], [0.52, -1.29, 0.87], [-0.8, 0.44, -1.89]]}], "infrared_active_frequencies_cm-1": [27, 44, 51, 73, 73, 79, 84, 88, 90, 97, 98, 101, 112, 117, 118, 123, 124, 130, 151, 152, 155, 157, 159, 164, 165, 171, 179, 180, 192, 194, 195, 206, 210, 225, 226, 231, 232, 234, 247, 247, 259, 266, 270, 280, 281, 296, 302, 310, 310, 345, 522, 727, 737, 784, 791, 797, 801, 808, 809, 823, 866, 870, 1056, 1058, 1061, 1061, 1062, 1078, 1078, 1081, 1082, 1137, 1147, 1150, 1354, 1354, 1359, 1362, 1382, 1388, 1389, 1392, 1392, 1395, 1401, 1402, 1402, 1415, 1422, 1535, 1550, 1599, 1599, 1602, 1612, 1624, 1625, 1632, 1710, 1719, 1738, 2944, 2944, 2948, 2964, 2993, 3133, 3325, 3327, 3372, 3457, 3458, 3465], "permittivity_that_each_adds": [0.02, 0.01, 0.0, 0.26, 0.01, 0.02, 0.01, 0.04, 0.02, 0.0, 0.09, 0.09, 0.04, 0.0, 0.01, 0.08, 0.01, 0.06, 0.06, 0.33, 0.22, 0.19, 0.02, 0.01, 0.3, 0.12, 0.2, 0.07, 0.07, 0.0, 0.0, 0.05, 0.14, 0.0, 0.03, 0.0, 0.0, 0.0, 0.0, 0.0, 0.0, 0.01, 0.03, 0.17, 0.05, 0.16, 0.08, 0.0, 0.0, 0.0, 0.02, 0.05, 0.0, 0.03, 0.0, 0.0, 0.0, 0.0, 0.01, 0.0, 0.0, 0.0, 0.0, 0.0, 0.0, 0.0, 0.0, 0.0, 0.0, 0.0, 0.0, 0.0, 0.0, 0.0, 0.0, 0.0, 0.0, 0.01, 0.0, 0.01, 0.01, 0.0, 0.0, 0.0, 0.0, 0.0, 0.01, 0.0, 0.01, 0.0, 0.01, 0.0, 0.0, 0.04, 0.0, 0.04, 0.03, 0.02, 0.0, 0.01, 0.01, 0.0, 0.0, 0.0, 0.0, 0.0, 0.0, 0.0, 0.0, 0.0, 0.0, 0.0, 0.01], "other_optical_frequencies_cm-1": [67, 76, 96, 112, 142, 151, 156, 179, 200, 211, 230, 247, 273, 519, 769, 794, 801, 809, 832, 1059, 1139, 1383, 1390, 1397, 1413, 1430, 1604, 1637, 2943, 2964, 2994, 3133, 3371, 3461], "highest_polar_longitudinal_frequency_cm-1": 3483}, "ground_state": {"method": "r²SCAN+rVV10", "program": "our DFT code", "energy_above_hull_meV_per_atom": 127, "magnetic_order_without_4f_moments": "none"}, "notes_on_the_results": {"notes": ["Of the 3.45 that the ions add to the mean permittivity, 0.33 comes from the vibration at 152 cm⁻¹ (kinetic energy 59% O, 19% Tb and 15% C) and 0.30 from that at 165 cm⁻¹ (56% O, 18% C and 15% H). The lowest vibration that adds 0.1 or more is at 73 cm⁻¹ (43% C, 30% H and 25% N), and adds 0.26. The polar vibrations' mean frequency, weighted by what each adds and taken over inverse squares, is 143 cm⁻¹. That leaves out those under 73 cm⁻¹, which together add only 0.04.", "The lowest optical vibration's kinetic energy is 57% O, 20% N and 10% H, and the highest one's 90% H and 10% N.", "The lowest vibration at Γ, at 27 cm⁻¹, is too near zero to tell whether the crystal would distort.", "The stiffness against its softest strain is too small, or too uncertain, to tell whether the structure is mechanically stable."]}, "run_times": {"this_property": ["Our DFT code, r²SCAN+rVV10 finite-difference Γ-point phonons with their ground state (50 atoms, 24 k-points): 2.2 h on 16 vCPUs (Intel Xeon).", "Our DFT code, r²SCAN DFPT permittivity and Born charges with their ground state (50 atoms, 24 k-points): 4.5 min on 16 vCPUs (Intel Xeon).", "Together these used 37 vCPU-hours."]}}